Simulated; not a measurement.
{"formula": "Ba3Zr2S7", "space_group": "P4_2/mnm", "property": "the gap and the moments in a hybrid functional", "method": {"name": "a hybrid functional, starting from the crystal as relaxed in r²SCAN+rVV10", "program": "dft", "settings": {"hybrid": "PBE0"}, "run_in": "PBE0", "as_run": ["The DFT code calculated the crystal as relaxed in r²SCAN+rVV10, with no atom moved, in PBE0, which has 25% exact exchange at every range, with the rest of exchange and correlation from PBE."], "in_general": "Bands and any moments are made self-consistent in the hybrid from the ground state's magnetic order, with atoms held and without spin–orbit coupling. The less a crystal screens, the more exact exchange it needs. In our tests against 125 nonmagnetic solids' measured gaps, HSE06 was mostly nearer where PBE0 gave under 5 eV, which averaged 0.5 too wide. PBE0 was nearer above. Beyond 6.5 eV both fell short. The DFT code gives the levels and the moments, and our own scripts find the band edges among them."}, "notes": ["The DFT code calculated the crystal as relaxed in r²SCAN+rVV10, with no atom moved, in PBE0, which has 25% exact exchange at every range, with the rest of exchange and correlation from PBE."], "values": {"band_gap_by_PBE0_in_eV": 2.26}, "structure": {"cell": {"a": 7.094, "c": 25.373}, "sites": [["Ba", "4f", 0.2455, 0.2455, 0], ["Ba", "8j", 0.2624, 0.2624, 0.1813], ["Zr", "8j", 0.2506, 0.2506, 0.4002], ["S", "4e", 0, 0, 0.1111], ["S", "4e", 0, 0, 0.4176], ["S", "4g", 0.2087, 0.7913, 0], ["S", "8h", 0, 0.5, 0.0956], ["S", "8j", 0.2174, 0.2174, 0.3019]], "relaxed_in": "r²SCAN+rVV10", "starting_structure": "a measured one from the Crystallography Open Database"}, "notes_on_the_results": {"notes": ["Band gap (PBE0): 2.26 eV, indirect, from M to Γ. The least direct gap is 2.33 eV, at Γ. r²SCAN+rVV10's own gap is 1.09 eV, and its least direct gap is 1.17 eV."]}, "run_times": {"this_calculation": ["PBE0 single point with band energies (48 atoms, 9 k-points, bands at 6 k-points): 60 s on 32 vCPUs (AMD EPYC)."]}}